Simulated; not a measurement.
{"formula": "C18H20N2S2", "space_group": "P-1", "property": "Bader charges", "method": {"name": "r²SCAN+rVV10, with Bader's analysis of the density", "program": "our DFT code", "known_error": "In our tests on over 100 crystals, our DFT code's and VASP's mean charges of an element differed by 0.01 e in the median, and by about 0.3 e at most, in perchlorates, where our DFT code's match a calculation with all the electrons."}, "notes": ["Sites are numbered by element in the order of the structure's list, and are given only where an element's atoms differ by 0.05 e or more.", "A Bader charge is not an oxidation state: in a salt it's usually smaller, and in an alloy it also counts how the atoms share the space.", "Our own script averages the atoms' charges, and gives any maximum of the density on a bond between two like atoms of a non-metal or metalloid to those atoms.", "The remaining notes are on the crystal's structure and ground state.", "In a crystal of molecules, the gap in r²SCAN+rVV10 was typically 35 to 45% narrower than by G₀W₀ in our tests."], "structure": {"cell": {"a": 4.736, "b": 6.931, "c": 12.212, "alpha": 86.86, "beta": 85.13, "gamma": 75.97}, "sites": [["C", "2i", 0.0466, 0.4419, 0.0532], ["C", "2i", 0.2053, 0.2713, 0.5162], ["C", "2i", 0.2347, 0.7207, 0.8263], ["C", "2i", 0.2525, 0.0047, 0.331], ["C", "2i", 0.2578, 0.8559, 0.2589], ["C", "2i", 0.4023, 0.02, 0.8653], ["C", "2i", 0.406, 0.8672, 0.7945], ["C", "2i", 0.4211, 0.1433, 0.3061], ["C", "2i", 0.431, 0.8426, 0.1605], ["H", "2i", 0.0223, 0.5459, 0.1204], ["H", "2i", -0.0218, 0.2908, 0.4981], ["H", "2i", 0.1148, 0.0131, 0.4067], ["H", "2i", 0.1243, 0.7504, 0.2796], ["H", "2i", 0.2186, 0.3764, 0.5777], ["H", "2i", 0.2139, 0.6192, 0.7627], ["H", "2i", 0.2786, 0.3671, 0.0415], ["H", "2i", 0.2627, 0.0282, 0.9409], ["H", "2i", 0.294, 0.1211, 0.5485], ["H", "2i", 0.4299, 0.7285, 0.1035], ["N", "2i", 0.117, 0.7076, 0.9231], ["S", "2i", 0.4247, 0.3309, 0.3977]], "relaxed_in": "r²SCAN+rVV10", "starting_structure": "a measured one from the Crystallography Open Database"}, "values": {"mean_charges_e": {"C": 0.07, "H": 0.05, "N": -1.25, "S": 0.05}, "charges_of_unlike_sites_e": {"C1": 0.38, "C2": -0.15, "C3": 0.74, "C4": -0.02, "C5": -0.03, "C6": -0.03, "C7": 0.0, "C8": -0.2, "C9": -0.03, "H1": 0.01, "H2": 0.06, "H3": 0.04, "H4": 0.05, "H5": 0.07, "H6": 0.03, "H7": 0.04, "H8": 0.11, "H9": 0.06, "H10": 0.06}, "mean_basin_volumes_Å3": {"C": 10.0, "H": 6.3, "N": 15.4, "S": 25.8}}, "ground_state": {"method": "r²SCAN+rVV10", "program": "our DFT code", "energy_above_hull_meV_per_atom": 183, "magnetic_order": "none"}, "notes_on_the_results": {"notes": ["The remaining notes are on the crystal's structure and ground state.", "Its volume ends 8% smaller than in the measured structure from which it began. The calculation leaves out thermal and zero-point expansion."]}, "run_times": {"this_property": ["Our DFT code, r²SCAN+rVV10 single point with Bader charges (42 atoms, 120 k-points): 27 s on 16 vCPUs (AMD EPYC)."]}}